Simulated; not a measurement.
{"formula": "C7H7BBr2O4", "space_group": "P-1", "property": "refractive index and optical absorption", "method": {"name": "r²SCAN+rVV10 by independent particles, moved to HSE06's gap, without excitons, local fields, phonons or spin–orbit coupling", "program": "dft", "known_error": "In our tests on three crystals of molecules or rare-gas atoms the refractive index was 6 to 9% too high, partly because their relaxed cells are denser than the measured ones."}, "notes": ["Local fields, which are strong in a molecule or a molecular ion, would lower the index most along its bonds, and can halve the birefringence, though they hardly changed a carbonate's.", "The onsets rest on HSE06's gap, which is too narrow in such crystals, and leave out excitons, which lower a real edge and so take back much of that error, or reverse it. In our two tests, that gap lay 0.3 and 0.4 eV above the measured edge of absorption.", "The remaining notes are on the crystal's structure and ground state.", "In a crystal of molecules, the gap in r²SCAN+rVV10 was typically 35 to 45% narrower than by G₀W₀ in our tests."], "structure": {"cell": {"a": 6.861, "b": 8.291, "c": 9.45, "alpha": 88.23, "beta": 79.36, "gamma": 71}, "sites": [["C", "2i", 0.1716, 0.2711, 0.0658], ["C", "2i", 0.1728, 0.1981, 0.2], ["C", "2i", 0.2164, 0.1675, 0.9427], ["C", "2i", 0.2213, 0.0193, 0.2085], ["C", "2i", 0.2367, 0.946, 0.3496], ["C", "2i", 0.2595, 0.9922, 0.9485], ["C", "2i", 0.2617, 0.9202, 0.0826], ["H", "2i", 0.1372, 0.4077, 0.0559], ["H", "2i", 0.1861, 0.685, 0.613], ["H", "2i", 0.1917, 0.4791, 0.4485], ["H", "2i", 0.2577, 0.809, 0.3592], ["H", "2i", 0.2908, 0.9141, 0.8517], ["H", "2i", 0.3127, 0.8841, 0.5905], ["H", "2i", 0.4826, 0.7238, 0.6409], ["B", "2i", 0.1111, 0.3178, 0.3405], ["O", "2i", 0.0887, 0.6309, 0.5822], ["O", "2i", 0.2284, 0.0327, 0.4549], ["O", "2i", 0.2514, 0.3908, 0.3702], ["O", "2i", 0.3317, 0.7851, 0.6521], ["Br", "2i", 0.2216, 0.2668, 0.7596], ["Br", "2i", 0.3322, 0.6794, 0.0864]], "relaxed_in": "r²SCAN+rVV10", "starting_structure": "a measured one from the Crystallography Open Database"}, "values": {"refractive_index_at_long_wavelengths": 1.8, "electronic_permittivity": 3.23, "refractive_index_at_589_nm": 1.86, "refractive_index_at_589_nm_by_polarisation": {"at 8° from a": 1.58, "at 24° from b": 1.91, "at 22° from c": 2.06}, "birefringence_at_long_wavelengths": 0.398, "birefringence_at_589_nm": 0.483, "abbe_number": 15, "onset_of_direct_absorption_at_1_per_μm_eV": 3.63, "onset_above_band_gap_eV": 0.18, "onset_of_direct_absorption_at_10_per_μm_eV": 3.82, "direct_absorption_at_589_nm_per_μm": 0, "efficiency_of_an_ideal_solar_cell_0.5_μm_thick_by_direct_absorption_percent": 0.9}, "ground_state": {"method": "r²SCAN+rVV10", "program": "dft", "energy_above_hull_meV_per_atom": 251, "magnetic_order": "none"}, "notes_on_the_results": {"notes": ["Every transition is moved up by 0.79 eV, which makes the least direct gap 3.47 eV, as in HSE06. The band gap in HSE06 is 3.45 eV, and without phonons nothing is absorbed between the two.", "The transition across r²SCAN+rVV10's least direct gap, at Γ, is forbidden or nearly so: its Kane energy 2|p|²/m is under 0.01 eV. The first transition at that point whose mean Kane energy is 1 eV or more lies 0.46 eV higher.", "Some polarisation reaches 1 per μm at 3.59 eV, and at 3.80 eV all of them do, a spread of 0.20 eV. The first polarisation lies at 35° from c and the last nearly perpendicular to the bc plane, 58° apart.", "Up to 10 eV, the mean ε₂, smoothed by 0.1 eV, has peaks of 3.7 at 4.0 eV, 2.3 at 5.5 eV, 2.2 at 7.1 eV and 2.4 at 9.2 eV.", "The remaining notes are on the crystal's structure and ground state.", "Its volume ends 6% smaller than in the measured structure from which it began. The calculation leaves out thermal and zero-point expansion."]}, "run_times": {"this_property": ["HSE06 single point with band energies (42 atoms, 24 k-points, bands at 4 k-points): 25 s on 32 vCPUs (AMD EPYC).", "r²SCAN+rVV10 single point with independent-particle optics (42 atoms, 40 k-points, 189 bands, k·p interpolation between the k-points): 41 s on 16 vCPUs (AMD EPYC).", "r²SCAN+rVV10 single point with independent-particle optics (42 atoms, 40 k-points, 1 k-point for the optics, 62 empty bands): 24 s on 16 vCPUs (AMD EPYC).", "Together these used 31 vCPU-minutes."]}}